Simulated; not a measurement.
{"formula": "BeCN2", "space_group": "I-42d", "property": "point defect", "of": {"defect": "Be vacancy"}, "method": {"name": "HSE06 supercell at one k-point, with the atoms held where r²SCAN left them after a search in PBEsol, and corrected for its size", "program": "VASP 6.6.1, with our DFT code for the band gap and the permittivities, and pydefect 0.10.1 for the correction", "known_error": "This sort of defect wasn't checked systematically, but donors' levels deeper than 0.1 eV were 0.3 eV from measured ones on average, and anion vacancies' 0.5 eV; it binds localised holes less deeply than our study in r²SCAN, by up to 2 eV in the widest gaps."}, "notes": ["Charges from +4 to −2 were calculated, in a supercell of 128 atoms whose images lie 10.9 Å apart. There, at one mean-value k-point, away from Γ, VASP relaxed 45 defect structures with PBEsol, and then, with r²SCAN, the best at each charge that the defect held. A relaxation stops, often at its first step in the second functional, once it is predicted to gain under 4 meV more in the first or 8 meV in the second, and that gain is counted. One that runs out of steps may have up to 50 meV left. The size correction (after Kumagai and Oba) uses a static permittivity of 5.3 to 9.0 by axis.", "The remaining notes are on the crystal's structure and ground state.", "The gap in r²SCAN is typically 20 to 30% too narrow, by our tests."], "caution": "Some of these results are doubtful; see the notes after them.", "structure": {"cell": {"a": 7.723, "c": 5.052}, "sites": [["Be", "8d", 0.0525, 0.25, 0.125], ["C", "8d", 0.5625, 0.25, 0.125], ["N", "16e", 0.0708, 0.6977, 0.3977]], "relaxed_in": "r²SCAN", "starting_structure": "a guess, made by putting other elements into another crystal's structure, and relaxing or resizing it with learned potentials"}, "values": {"stable_charges": null, "transition_levels": null}, "ground_state": {"method": "r²SCAN", "program": "our DFT code", "energy_above_hull_meV_per_atom": 61, "magnetic_order": "none"}, "notes_on_the_results": {"notes": ["VASP then ran HSE06 on five of the defect's structures and on the perfect cell, with the atoms held. Those are the states that were stable in r²SCAN or might become so, and the hybrid hasn't tested any other charge. The valence-band top is the perfect cell's highest level, moved by r²SCAN's step from its k-point to the true top, and the gap of 5.8 eV is HSE06's by our DFT code.", "Its levels in HSE06 aren't settled, since not every run finished soundly.", "Counting from the valence-band top, the study from r²SCAN's energies, in the same gap, has (+2/+1) at 0.47 eV; (+1/−1) unsettled at 0.63 eV; (−1/−2) at 2.39 eV. That study's energy at a charge of −1 isn't plain r²SCAN's, whose self-interaction tends to spread a carrier. The trapped hole's energy is taken from its orbital, as calculated in the same structure without that carrier. Not all of that study's levels are settled.", "These further numbers aren't settled. By HSE06's own states, at +2, +1, −1 and −2, (+2/+1) lies 0.67 eV above the valence-band top, (+1/−1) lies 0.97 eV above the valence-band top and (−1/−2) lies 1.69 eV above the valence-band top.", "The remaining notes are on the crystal's structure and ground state.", "The crystal lies 61 meV per atom above another structure of this formula, one from our own calculations in space group Cmc2_1."]}, "run_times": {"this_property": ["Our DFT code, r²SCAN single point (16 atoms, 81 k-points): 6 s on 4 vCPUs (AMD EPYC).", "Our DFT code, HSE06 single point with band energies (16 atoms, 45 k-points, bands at 3 k-points): 34 s on 16 vCPUs (AMD EPYC).", "Our DFT code, r²SCAN single point with band energies (16 atoms, 6×6×6 k-mesh, bands at 4 k-points): 9 s on 4 vCPUs (AMD EPYC).", "Our DFT code, r²SCAN DFPT Γ-point phonons, permittivity and Born charges with their ground state (16 atoms, 81 k-points, further k-points of its own for the field's response): 21 s on 16 vCPUs (AMD EPYC).", "pydefect, finite-size charge corrections, 57 runs: 2 to 8 s each on 4 vCPUs, summing to 2.6 min.", "Its runs, timed or not, include those on the perfect crystal, and the semilocal search for the defect's structures."]}}